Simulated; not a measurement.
{"formula": "DyPdZn", "space_group": "P-62m", "property": "surface energy and work function", "of": {"face": "(1 0 -1 0)", "terminations": ["half a plane of Zn, with Pd at 0.52 Å beneath it as cut", "half a plane of Zn, with DyPdZn at 1.57 Å beneath it as cut"]}, "method": {"name": "r²SCAN on a slab", "program": "our DFT code", "known_error": "In our r²SCAN tests, work functions were 0.2 eV too low on average and up to 0.7 (37 faces of 16 crystals), and five elements' mean surface energies within 21% of measurement; compounds' are untested."}, "notes": ["The surface stress is rough: in our test on one face of a metal, it went from 0.8 to 1.9 N/m with the mesh and the thickness.", "The cut leaves half of one plane on each side, and a face that ends in a whole plane can have very different values.", "The cut breaks 18.1 Dy–Zn (3.14 to 3.20 Å), 10.8 Dy–Pd (2.91 to 2.93 Å), 10.8 Pd–Zn (2.63 to 2.76 Å) and 3.6 Zn–Zn (3.13 Å) bonds per nm², for the two new faces together.", "The slab's two sides differ, so its energy and stress are their means, and any pair of numbers is in the order of the terminations.", "The slab is bare and stoichiometric. A learned potential (PET-OMat) chose its cut and starting positions, from which r²SCAN relaxed it, with its middle held. A reconstruction may have been missed, and no other thickness was tried.", "The remaining notes are on the crystal's structure and ground state.", "A real form can lie above another if it is made at high pressure or temperature. DFT can also misrank two forms, as r²SCAN puts rutile above anatase, and hcp Co above bcc.", "Dy is calculated as trivalent, with its 4f electrons held in the core, so their moment and levels are left out. Its PAW file is pslibrary's, regenerated with an added f projector that was set by agreement with VASP."], "caution": "The crystal's structure or ground state is in some doubt; see the notes after the results.", "structure": {"cell": {"a": 7.238, "c": 3.823}, "sites": [["Dy", "3f", 0.4054, 0, 0], ["Pd", "1a", 0, 0, 0], ["Pd", "2d", "1/3", "2/3", 0.5], ["Zn", "3g", 0.7502, 0, 0.5]], "relaxed_in": "r²SCAN", "starting_structure": "a calculated one from the Materials Project", "slab": {"atoms": 36, "thickness_A": 12.5, "surface_cell": {"a": 3.82, "b": 14.48, "gamma": 90.0}}}, "values": {"mean_surface_energy_J_per_m2": 1.32, "work_function_eV": [3.76, 3.67], "mean_tensile_surface_stress_averaged_over_directions_N_per_m": 0.4, "outer_atoms_move_out_from_slab_middle_A": [{"Zn": -0.16}, {"Zn": -0.28}]}, "ground_state": {"method": "r²SCAN", "program": "our DFT code", "energy_above_hull_meV_per_atom": 12, "magnetic_order_without_4f_moments": "none"}, "notes_on_the_results": {"notes": ["Another cut of this face gives 1.32 J/m², as the mean of its two sides.", "The remaining notes are on the crystal's structure and ground state.", "The crystal lies 12 meV per atom above another structure of this formula, one built by analogy with a form of YPdZn, in space group Pnma."]}, "run_times": {"this_property": ["The learned potential PET-OMat, first guess at the structure, which DFT may not use (9 atoms): 14 s on 4 vCPUs (AMD EPYC).", "The learned potential PET-OMat, screening and relaxations of candidate slabs, 3 runs (at most 112 atoms): from 27 s (1 face) to 5.1 min (10 faces) on 16 vCPUs (AMD EPYC), summing to 6.4 min.", "Our DFT code, r²SCAN relaxation in a fixed cell, 4 runs (cell with vacuum): from 27 s (27 atoms, 25 k-points, 5 steps) to 83 s (36 atoms, 30 k-points, 4 steps) on 16 vCPUs (AMD EPYC), summing to 3.0 min.", "Our DFT code, r²SCAN single point, 5 runs: from 31 s (27 atoms, 64 k-points, cell with vacuum) to 95 s (36 atoms, 60 k-points, cell with vacuum) on 16 vCPUs (AMD EPYC), summing to 4.9 min.", "Our DFT code, r²SCAN single point, 3 runs (9 atoms): from 37 s (1,088 k-points) to 2.4 min (1,225 k-points) on 4 vCPUs (AMD EPYC), summing to 5.3 min.", "Together these used 4.2 vCPU-hours.", "These runs were for 4 cuts of its faces together."]}}